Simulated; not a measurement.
{"formula": "Cs3Bi", "space_group": "Fm-3m", "property": "electronic permittivity and Born charges", "method": {"name": "HSE06 perturbation theory, with the ions held, on the structure from r²SCAN+rVV10", "program": "dft", "known_error": "In our tests of HSE06 on 19 crystals without moments, the electronic permittivity was typically 2% from the measured one, and at worst 35% too low."}, "notes": ["The indices and the reflectance, at normal incidence, hold well below the gap and above the vibrations, and the polarisability is by Clausius and Mossotti's relation.", "Tensors have x along a and y in the plane of a and b, and a Born tensor is that of the atom at its site's listed position, with a row for each direction of the field. An element's sites are numbered in the structure's order.", "The structure's stability wasn't tested in HSE06.", "The values leave out spin–orbit coupling.", "The remaining notes are on the crystal's structure and ground state.", "Without spin–orbit coupling, the gap in r²SCAN+rVV10 of a compound of Pb, Bi or Po can be far wider than the real one, as it is in PbTe and Bi₂Te₃.", "With spin–orbit coupling a gap in r²SCAN+rVV10 is usually too narrow, so it needn't be nearer the real one than the gap without."], "caution": "Some of these results are doubtful; see the notes after them.", "structure": {"cell": {"a": 9.218}, "sites": [["Cs", "4a", 0, 0, 0], ["Cs", "8c", 0.25, 0.25, 0.25], ["Bi", "4b", 0.5, 0.5, 0.5]], "relaxed_in": "r²SCAN+rVV10", "starting_structure": "a calculated one from the Materials Project"}, "values": {"electronic_permittivity": 7.03, "refractive_index": 2.65, "principal_refractive_indices": [2.652, 2.652, 2.652], "birefringence": 0.0, "reflectance_below_the_gap": 0.205, "electronic_polarisability_Å3_per_formula_unit": 31.2, "electronic_permittivity_tensor": [[7.03, 0, 0], [0, 7.03, 0], [0, 0, 7.03]], "born_charges_e": [{"site": "Cs1", "mean": 1.44}, {"site": "Cs2", "mean": 0.8}, {"site": "Bi", "mean": -3.03}]}, "ground_state": {"method": "r²SCAN+rVV10", "program": "dft", "energy_above_hull_meV_per_atom": 0, "magnetic_order": "none"}, "notes_on_the_results": {"notes": ["Where the gap without exact exchange is narrow or closed, as it is here, HSE06's electronic permittivity can be far off.", "The remaining notes are on the crystal's structure and ground state.", "Learned potentials relaxed some other structures of this formula and put them higher, and DFT didn't calculate them, so one may still be lower."]}, "run_times": {"this_property": ["HSE06 single point (4 atoms, 4×4×4 k-mesh): 8 s on 16 vCPUs (Intel Xeon).", "HSE06 DFPT permittivity and Born charges with their ground state (4 atoms, 4×4×4 k-mesh, 6×6×6 k-mesh for the field's response in a reduced basis, 8×8×8 k-mesh for the sum of the electric susceptibility, 2×2×2 k-mesh for the exact exchange in that response): 1.8 min on 32 vCPUs (Intel Xeon).", "Together these used 58 vCPU-minutes."]}}